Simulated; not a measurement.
{"film": "amorphous In–Ga–Zn oxide (In:Ga:Zn = 3:1:1)", "defect": "an oxygen vacancy", "method": "Plane-wave PAW DFT in VASP 6.6.1, with the potentials In_d, Ga_d_GW, Zn, O and H, at 450 eV, in a periodic amorphous cell of about 72 metal atoms, made self-consistent at the one k-point (¼, ¼, ¼). Each run begins with a rough one in PBEsol, which in a charged cell gives a BRMIX warning, as it starts from neutral atoms. Every run is a single point at a structure that r²SCAN relaxed in our DFT code, in a cell that a learned potential had quenched. A defect's structure is a minimum from a search about one site. It needn't be the lowest there, nor its charge the stable one. The cell has one defect for about 100 O, and a uniform background cancels any charge. Its O are matched to the perfect film's by the least movement, which also names any vacant site, and a distance from the defect is from the nearest of that site and its H. r²SCAN and LAK are meta-GGAs, and HSE06 is a screened hybrid. A hyperfine coupling, as ESR or ENDOR sees it, is between the cell's one unpaired electron and a nucleus, with the atoms at rest, scalar relativity and no spin–orbit coupling. It has an isotropic (Fermi contact) part and a dipolar one, and its principal values include both. The core's polarisation is included for O, and left out for the metals. The nuclear g-factors are 5.586 for ¹H, −0.758 for ¹⁷O, 1.231 for ¹¹⁵In, 1.344 for ⁶⁹Ga and 0.350 for ⁶⁷Zn, from PySCF's table. An atom's spin is that within its own sphere, so the atoms' spins add up to less than one, and H's small sphere holds only about 37% of a neutral H atom's. The spread is the share of the atoms over which the spin lies, by the participation ratio of their spins' sizes. The pattern's standard deviation is that in field of all the ESR lines together, resolved splittings included, from the couplings of all the cell's In, Ga and H, taken as those isotopes, over all directions, at a g of 2 and in a much greater field. It isn't one line's width, and where one nucleus gives most of it, ESR may see separate lines. In, Ga and Zn count as bonded to O within 2.65, 2.35 and 2.5 Å, and to H within 2.45, 2.2 and 2.25, and H to O within 1.3.", "film's_making": "The film is modelled by 8 cubic, periodic and stoichiometric cells of 168 atoms, with no surface and no hydrogen of their own. A learned potential cooled each from a melt, at 10 K/ps from 1,900 to 700 K, at no pressure. r²SCAN relaxed the cells to zero pressure, though a cube keeps a shear stress of about 1 GPa, and aged them: it put a vacancy (neutral, and +2) or a proton at each O, or a hydride beside each metal atom, relaxed, undid that and relaxed again, and kept any form that was over 0.04 eV lower with no O–O or metal–metal bond. A wider search can still find lower ones. A sputtered or ALD film isn't made so, and its structure may differ.", "known_errors": "Such a form is almost never the stable one, and many sites have none. Of about 2,100, 99% lay over the mean of the two neighbouring charges in HSE06, and a neutral H atom by 1.7 to 3.2 eV. In eight small radicals in r²SCAN, each element's largest principal values were on average within 3% of those of PySCF with all electrons. In another, whose spin lies in a p orbital of O, r²SCAN's isotropic part there was 50% too large, and HSE06's 4%. At a Zn with spin in its d shell, the core's term that is left out can exceed the isotropic coupling. In six defects' cells in r²SCAN, four k-points moved the largest isotropic coupling by at most 3%, though in three the gap closed, so a larger cell, which wasn't tried, might not hold the electron so. LAK's and HSE06's values are at r²SCAN's structure, and would differ at their own. No second code has repeated a film.", "lab_check": "Against the largest principal values at ten nuclei, of interstitial Zn in ZnSe, H in CaF₂, muonium in MgO and the radicals ZnH, GaO and InO, HSE06's median miss was 5%, with eight within 30%, which passes our bars of 15% and three quarters. r²SCAN's was 5%, and LAK's 6%. But the only Ga and In among them, in GaO and InO, were 46 and 68% too small in HSE06, 30 and 44% in r²SCAN, and 10 and 12% in LAK. We found no measured coupling of a vacancy, or in a film.", "series": "Hyperfine couplings: oxygen vacancies in amorphous In–Ga–Zn oxide (In:Ga:Zn = 3:1:1)", "cell": {"name": "cell 4, site 144", "atoms_with_no_defect": "In42 Ga14 Zn14 O98", "side_Å": 13.01, "film's_density_g/cm³": 6.27}, "charge": "+1", "metals_about_the_vacant_site_in_the_perfect_film": "InZn3", "atoms_within_4_Å_of_the_defect_or_described_below,_by_their_numbers_in_this_cell,_xyz_in_Å": "the vacant site: 0.00 0.00 0.00; In 23: -1.40 0.11 1.61; Zn 56: 1.74 -0.18 1.33; Zn 57: -0.63 -0.98 -2.18; O 125: 2.59 0.44 -0.25; O 117: -0.01 2.28 -1.42; O 92: 0.40 0.32 2.66; Zn 65: 1.64 2.16 -0.38; O 154: -1.36 -2.14 1.05; O 139: 1.00 -0.37 -2.92; O 80: -1.61 2.26 1.69; Zn 64: 2.57 -0.94 -1.76; O 103: -2.53 -0.73 -2.13; O 126: 2.09 -2.02 1.78; Zn 68: 0.97 1.60 -2.95; O 97: 1.50 2.95 1.39; O 102: -0.75 -2.94 -2.14; In 9: 0.30 -3.08 2.18; Ga 47: -3.82 -0.24 -0.94; In 12: 0.20 -0.07 4.80; In 6: -3.35 -2.48 1.74", "about_this_form": ["In r²SCAN this form's highest filled level lies over the conduction edge or within 0.6 eV of it, so in a larger cell the band may take its electrons."], "electrons": "one more than O²⁻, OH⁻, H⁻ and H₂ need", "spin's_spread": {"r²SCAN": 0.071, "LAK": 0.059, "HSE06": 0.048}, "atom_with_the_most_spin_in_its_sphere": {"r²SCAN": "In 23", "LAK": "In 23", "HSE06": "In 23"}, "nuclei,_which_are_any_H_and_the_atoms_with_the_most_spin_or_contact_density": [{"nucleus": "¹¹⁵In of atom 23", "neighbours": "O at 2.09, 2.16, 2.19 and 2.32 Å; nearest metal Zn at 3.16 Å", "from_the_defect_Å": 2.14, "in_the_perfect_film": "O at 2.08, 2.08, 2.17, 2.18 and 2.36 Å; nearest metal Zn at 3.01 Å", "moved_from_there_Å": 0.12, "spin_in_s,_p_and_d": {"r²SCAN": "0.119 0.045 0.002", "LAK": "0.135 0.054 -0.001", "HSE06": "0.149 0.046 0.004"}, "isotropic_coupling_MHz": {"r²SCAN": 3766, "LAK": 4065, "HSE06": 4310}, "principal_values_MHz": {"r²SCAN": [3718, 3724, 3857], "LAK": [4005, 4014, 4175], "HSE06": [4255, 4261, 4414]}}, {"nucleus": "¹⁷O of atom 154", "neighbours_(and_how_many_O_each_metal_has)": "In at 2.14 Å (5 O), In at 2.22 Å (5 O), In at 2.32 Å (4 O), In at 2.33 Å (6 O)", "from_the_defect_Å": 2.74, "in_the_perfect_film": "In at 2.09 Å (5 O), In at 2.21 Å (5 O), In at 2.28 Å (6 O), In at 2.36 Å (5 O)", "moved_from_there_Å": 0.11, "spin_in_s,_p_and_d": {"r²SCAN": "0.012 0.038 0.000", "LAK": "0.012 0.046 0.000", "HSE06": "0.014 0.038 0.000"}, "isotropic_coupling_MHz": {"r²SCAN": -107, "LAK": -113, "HSE06": -125}, "principal_values_MHz": {"r²SCAN": [-100, -100, -122], "LAK": [-105, -105, -129], "HSE06": [-117, -117, -142]}}, {"nucleus": "¹⁷O of atom 80", "neighbours_(and_how_many_O_each_metal_has)": "In at 2.16 Å (6 O), In at 2.16 Å (4 O), In at 2.19 Å (5 O), In at 2.34 Å (6 O)", "from_the_defect_Å": 3.25, "in_the_perfect_film": "In at 2.16 Å (6 O), In at 2.18 Å (5 O), In at 2.19 Å (5 O), In at 2.37 Å (6 O)", "moved_from_there_Å": 0.03, "spin_in_s,_p_and_d": {"r²SCAN": "0.008 0.033 0.000", "LAK": "0.008 0.040 0.000", "HSE06": "0.009 0.035 0.000"}, "isotropic_coupling_MHz": {"r²SCAN": -70.7, "LAK": -73.9, "HSE06": -79.7}, "principal_values_MHz": {"r²SCAN": [-63.9, -64.4, -83.8], "LAK": [-66.7, -67.0, -88.1], "HSE06": [-72.2, -72.7, -94.3]}}, {"nucleus": "¹¹⁵In of atom 9", "neighbours": "O at 2.07, 2.11, 2.13, 2.16 and 2.22 Å; nearest metal In at 3.25 Å", "from_the_defect_Å": 3.79, "in_the_perfect_film": "O at 2.06, 2.11, 2.13, 2.15 and 2.21 Å; nearest metal In at 3.23 Å", "moved_from_there_Å": 0.03, "spin_in_s,_p_and_d": {"r²SCAN": "0.006 0.001 0.000", "LAK": "0.005 0.001 0.000", "HSE06": "0.006 0.002 0.000"}, "isotropic_coupling_MHz": {"r²SCAN": 178, "LAK": 146, "HSE06": 170}, "principal_values_MHz": {"r²SCAN": [177, 177, 181], "LAK": [144, 144, 149], "HSE06": [167, 168, 174]}}, {"nucleus": "¹¹⁵In of atom 12", "neighbours": "O at 2.12, 2.18, 2.19, 2.23, 2.25 and 2.30 Å; nearest metal Zn at 3.10 Å", "from_the_defect_Å": 4.81, "in_the_perfect_film": "O at 2.11, 2.13, 2.18, 2.23, 2.28 and 2.33 Å; nearest metal Zn at 3.07 Å", "moved_from_there_Å": 0.05, "spin_in_s,_p_and_d": {"r²SCAN": "0.006 0.001 0.000", "LAK": "0.005 0.001 0.000", "HSE06": "0.006 0.001 0.000"}, "isotropic_coupling_MHz": {"r²SCAN": 185, "LAK": 147, "HSE06": 174}, "principal_values_MHz": {"r²SCAN": [183, 183, 188], "LAK": [145, 145, 150], "HSE06": [173, 173, 178]}}, {"nucleus": "¹¹⁵In of atom 6", "neighbours": "O at 2.09, 2.14, 2.16, 2.19 and 2.25 Å; nearest metal In at 3.24 Å", "from_the_defect_Å": 4.52, "in_the_perfect_film": "O at 2.08, 2.10, 2.16, 2.20 and 2.25 Å; nearest metal In at 3.28 Å", "moved_from_there_Å": 0.06, "spin_in_s,_p_and_d": {"r²SCAN": "0.006 0.000 0.000", "LAK": "0.005 0.000 0.000", "HSE06": "0.006 0.000 0.000"}, "isotropic_coupling_MHz": {"r²SCAN": 179, "LAK": 146, "HSE06": 182}, "principal_values_MHz": {"r²SCAN": [178, 179, 182], "LAK": [145, 145, 149], "HSE06": [181, 181, 185]}}], "ESR_pattern's_standard_deviation_mT": {"whole": {"r²SCAN": 389.7, "LAK": 418.9, "HSE06": 444.5}, "without_the_nucleus_that_adds_most": {"r²SCAN": 49.7, "LAK": 38.9, "HSE06": 44.4}}, "run_times": ["r²SCAN single point with spin, and hyperfine couplings, in VASP (167 atoms): 2,646 s on 16 vCPUs (AMD EPYC).", "LAK single point with spin, and hyperfine couplings, in VASP (167 atoms): 2,962 s on 16 vCPUs (AMD EPYC).", "HSE06 single point with spin, and hyperfine couplings, in VASP (167 atoms): 2,693 s on 32 vCPUs (AMD EPYC)."]}